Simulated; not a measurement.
{"material": "amorphous Hf₈₉La₁₁ oxynitride with 5% N", "nominal_atomic_percent": {"Hf": 30.72, "La": 3.8, "N": 3.27, "O": 62.21}, "how_its_cells_were_made": "The learned potential PET-MAD-S 1.6 cooled 6 melts of about 100 atoms (starting temperature 4400 to 4500 K) at 97 to 99 K/ps, with its pressure corrected to DFT's, to 45% of their starting temperature, and then to 300 K in a few ps. VASP, in r²SCAN+rVV10 without spin, then relaxed each glass's atoms and volume at 0 K. Springs kept the hot anions from pairing. So fast a quench leaves more disorder than a real glass has, and the composition may really crystallise or unmix.", "cell": "Number 1 of 6. One cell's values scatter about the glass's.", "atoms_in_the_cell": {"Hf": 31, "La": 3, "N": 3, "O": 62}, "structure": {"method": "A learned potential's quench, last relaxed in r²SCAN+rVV10 by our DFT code.", "cubic_cell_side_angstrom": 10.746, "positions_angstrom": {"Hf": [[9.87, 4.03, 6.96], [7.51, 1.68, 6.06], [9.31, 2.52, 9.78], [9.99, 2.61, 3.97], [5.19, 4.29, 4.91], [8.38, 5.69, 4.77], [4.06, 3.4, 10.49], [8.97, 8.35, 3.36], [1.02, 2.49, 1.2], [4.51, 0.87, 7.8], [7.02, 3.92, 1.49], [2.69, 5.16, 2.92], [4.0, 10.0, 4.7], [2.29, 3.97, 6.05], [0.98, 7.75, 0.55], [3.89, 2.05, 2.91], [10.32, 10.17, 6.07], [6.97, 9.13, 5.99], [9.75, 10.11, 0.09], [4.43, 6.55, 10.27], [4.89, 6.85, 6.9], [1.25, 7.46, 5.18], [10.0, 5.34, 1.78], [7.73, 7.55, 0.73], [6.63, 3.96, 8.3], [5.15, 7.36, 2.78], [7.12, 0.37, 2.7], [6.47, 1.23, 10.38], [1.08, 4.69, 9.49], [1.15, 10.62, 3.22], [1.5, 1.45, 8.63]], "La": [[2.19, 8.81, 8.19], [4.0, 10.06, 0.54], [9.1, 7.24, 8.11]], "N": [[5.22, 2.54, 9.01], [3.35, 3.46, 4.33], [10.41, 3.86, 0.24]], "O": [[5.4, 4.74, 0.43], [1.71, 5.6, 4.66], [5.31, 0.73, 3.62], [6.07, 3.06, 6.4], [7.6, 1.99, 1.51], [2.99, 5.18, 9.89], [2.83, 8.06, 10.62], [0.57, 0.08, 7.59], [1.2, 6.12, 1.78], [2.78, 0.76, 4.13], [8.57, 4.31, 2.93], [4.34, 9.12, 2.78], [10.57, 9.15, 4.23], [2.75, 2.31, 7.3], [2.41, 0.93, 1.73], [2.89, 3.54, 1.66], [0.27, 6.45, 9.84], [8.6, 3.63, 5.39], [0.1, 0.84, 4.8], [8.09, 5.59, 0.69], [7.24, 7.13, 2.84], [0.25, 9.01, 9.77], [5.51, 10.65, 9.21], [5.71, 7.72, 0.67], [5.78, 3.57, 3.08], [0.69, 9.52, 1.53], [8.47, 10.53, 6.57], [0.05, 2.96, 8.48], [2.24, 8.98, 4.25], [9.7, 7.47, 1.42], [8.2, 1.48, 4.18], [5.96, 0.32, 6.34], [6.21, 10.49, 1.02], [8.4, 7.8, 5.33], [5.22, 8.34, 5.29], [0.4, 3.24, 5.54], [4.02, 4.98, 6.53], [4.38, 5.97, 4.0], [4.25, 7.69, 8.58], [4.85, 1.93, 0.91], [0.22, 8.31, 6.73], [2.96, 0.23, 9.2], [5.63, 5.61, 8.65], [1.08, 4.95, 7.5], [8.38, 2.43, 7.73], [8.58, 9.7, 1.78], [6.78, 7.84, 7.45], [0.48, 3.79, 2.79], [10.56, 1.32, 2.38], [8.56, 4.91, 8.36], [2.1, 2.82, 10.11], [0.12, 1.15, 10.41], [3.48, 10.24, 6.65], [7.41, 9.63, 4.01], [8.42, 8.6, 9.98], [9.9, 6.48, 3.66], [3.8, 6.38, 1.66], [6.53, 5.7, 5.64], [7.41, 3.23, 10.15], [2.82, 7.42, 6.37], [8.41, 0.67, 9.98], [9.74, 5.85, 6.2]]}}, "density": {"method": "The volume that VASP's r²SCAN+rVV10 gave after the learned potential's quench.", "known_error": "It was 4% from the measured density (root mean square) in 45 oxide glasses and dense films.", "g_per_cm3": 9.35}, "thermal_conductivity": {"method": "Calculated by the harmonic theory of Allen and Feldman, in r²SCAN+rVV10 without spin, by our plane-wave PAW DFT code. That relaxed the cell's atoms again at its volume, to 0.003 eV/Å, and found its force constants by perturbation theory, at 500 eV and Γ. They were interpolated to 4×4×4 wavevectors, with the long-ranged forces of the Born charges. A mode's diffusivity sums its couplings to the others by the heat flux, and we gave that sum's delta function a Gaussian's standard deviation of 1.1 meV, which is four spacings of the lower half of the modes. The modes have Bose–Einstein statistics, and the structure is frozen at every temperature. Anharmonicity, the long free paths of sound waves, any electrons' heat and a film's interfaces are left out.", "known_error": "It usually reads low, and it failed its check on films. For about 55 bulk oxide glasses at room temperature, it gave a median 0.8 of the measured value, and 0.65 to 1.1 for eight in ten. About a quarter of those were measured as diffusivities, which we multiplied by our own heat capacities. For 19 oxide and nitride films the median was 0.8 too, but that range was 0.5 to 1.6, and it predicted the changes between one laboratory's films no better than assuming none. In–Zn and In–Ga–Zn oxides read 0.45 to 0.75, and no oxide of Hf or Zr could be checked. Other temperatures are nearly unchecked, and the cold values can be much lower still, as Si₃N₄'s was at 100 K.", "at_300_k_w_per_m_k": 0.82, "along_x_y_and_z_at_300_k_w_per_m_k": [0.841, 0.827, 0.791], "by_temperature_w_per_m_k": {"100 K": 0.408, "150 K": 0.559, "200 K": 0.675, "250 K": 0.759, "300 K": 0.82, "400 K": 0.895, "500 K": 0.937, "600 K": 0.962}}, "dielectric_response": {"method": "Perturbation theory in r²SCAN+rVV10 by our DFT code, on a shifted 2×2×2 mesh, with the ions' part from the harmonic modes at Γ. One soft mode can dominate that part in a cell.", "known_error": "These weren't themselves checked against measurements. In 356 oxide cells both constants were a median 2% above those of a method in VASP, whose static constant erred by about 25% against measured oxides. That one was 1.6 to 1.8 times too high for five of nine films with much La or Zr, and only 0.4 to 0.6 of the four highest measured constants, those of Nb₂O₅, SrTa₂O₆, LaLuO₃ and a bismuth borate.", "electronic_dielectric_constant": 4.53, "static_dielectric_constant": 20.6, "mean_born_charges_e": {"Hf": 4.93, "La": 4.38, "N": -3.15, "O": -2.52}}, "run_times": ["r²SCAN+rVV10 relaxation, perturbation theory with a field and Allen–Feldman sums in our DFT code (99 atoms): 838 s on 16 vCPUs (AMD EPYC)."]}